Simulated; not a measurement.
{"step": "AlH2(CH2CHCH2)* → AlH(CH2CHCH2)* + H*", "face": "NiAl(100)", "about": "Part of a network of reactions for the thermal atomic layer deposition of NiAl on itself. The slab was cut from the crystal at rev-vdW-DF2's lattice (a = 2.881 Å), and is 8.6 Å thick, with its lowest 57% of atoms held and Al outermost. In rev-vdW-DF2 its surface energy is 26% above that of the lowest face that was tried, (110), at chemical potentials midway between those of the film's equilibria with its two neighbouring solids. In rev-vdW-DF2's tests of this slab with Cl, CO and an adatom, a finer k-mesh than the energies' moved an energy of adsorption by up to 0.02 eV (1.4%), a wider cell (where the site was the same) by 0.007 eV (0.4%), and more held layers by 0.03 eV (1.9%), where the percentages are of those energies' mean size.", "method": "Plane-wave PAW DFT in our DFT code. rev-vdW-DF2 made the structures and vibrations, from starts that learned potentials proposed, and r²SCAN+rVV10, optB88-vdW and RPBE are single points on those structures. optB88-vdW is close kin to rev-vdW-DF2, so their agreement shows little, and RPBE has no dispersion, so it binds large fragments too weakly. A star marks what is adsorbed. Each fragment is alone in its cell on a clean face, where a film that grows is crowded and rough. Energies are electronic, with no zero-point energy unless they say so. The slab is Al48Ni36, with its lowest 48 atoms held, in a cell of 1.00 nm² by 25 Å, with a dipole correction. Its k-mesh is 2×2 shifted for structures and 3×3 shifted for energies, which are extrapolated from a Gaussian smearing of 0.2 eV. Each energy had a search for lower electronic states. rev-vdW-DF2's also tested for a magnet, and the other methods have spin only where it found one. Wavenumbers are with the slab held still, so by the reduced mass the stretch of a bond to one of its atoms is too low, by up to about half where that atom is much the lighter. Reactants and products are each at their lowest found, and apart, from runs that aren't among those timed here. Free molecules and solids were relaxed in rev-vdW-DF2 too, in cells and meshes of their own, and each method has one cutoff for them and the slab. Atoms count as bonded within 1.22 times the sum of their covalent radii plus 0.1 Å, and hollows of different stacking aren't told apart.", "search": "The learned potential PET-MAD began 18 scans and 40 guesses with the bonds half made, and refined the lowest, which it also tried at 24 other places. Another learned potential climbed from 32 copies of the lowest tops. DFT tried 4 of the lowest paths, and a lower one may exist. Moves between sites and conformers are taken to be faster than the step. One calculator jumped between all these structures, which is the likely cause of any warning on its trajectory's energy.", "known_errors": ["Against 15 barriers of small molecules on Ru, Rh, Ir and NiAl, derived from measurements (three are those of functionals that match molecular beams, one of them RPBE), the mean absolute error was 0.41 eV (46% of the mean size) in rev-vdW-DF2, 0.50 (55%) in r²SCAN+rVV10, 0.35 (39%) in optB88-vdW and 0.16 (18%) in RPBE. On average rev-vdW-DF2 put the 7 from the gas 0.56 eV (77%) too low, the 5 splittings on the surface 0.29 eV (31%) too low and the 3 recombinations 0.28 eV (22%) too high. In rev-vdW-DF2, 29 differences between them of over 0.2 eV (0.87 on average) were 58% off, and 86% had the right sign. So rev-vdW-DF2 missed our pass mark (0.2 eV and 25%, with differences under 50% off and 85% right in sign). RPBE met it. Trends between faces are barely tested. No measured case had a halogen, a precursor or a large ligand, or was on Mo or a silicide.", "In all 26 whole reactions that were checked against tabulated enthalpies (of metal halides, carbonyls and RuO₄), all four methods put the way from the gaseous precursor to the film too far uphill, by a mean 1.6 to 1.9 eV a molecule (47% to 57% of the mean size). Their spread doesn't show this error, and how it's shared among the steps is unknown.", "A random 162 steps were searched again on PET-MAD alone, about three times as hard and from another seed. In rev-vdW-DF2 its top was over 0.1 eV lower (about 14% of a typical barrier) in 24, and that much higher in 11. Only 10 of the lower ones were converged saddles that lead to the products, and those were at most 0.5 eV lower.", "As a test of the program alone, VASP made r²SCAN+rVV10 single points on the same structures for 1099 steps of smaller fragments without spin. Its barriers differed from our DFT code's by a mean 0.004 eV (0.6% of their mean size), and by at most 0.03."], "outcome": "The top is a saddle that was converged on DFT's forces, with a negative curvature along its mode. DFT relaxations from its two sides gave the structures before and after it. Those could stop at 0.05 eV/Å, so either may be a shelf and no true minimum.", "top_above_the_reactants_eV": {"rev-vdW-DF2": 0.45, "r²SCAN+rVV10": 0.58, "optB88-vdW": 0.43, "RPBE": 0.49, "range": "0.15 eV, 31% of their mean size (0.15 eV without RPBE)"}, "top_above_the_free_molecule_eV": {"rev-vdW-DF2": -2.83, "r²SCAN+rVV10": -3.0, "optB88-vdW": -2.85, "RPBE": -1.82, "range": "1.18 eV, 45% of their mean size (0.17 eV without RPBE)", "signs": "agree"}, "reaction_energy_eV": {"rev-vdW-DF2": -0.05, "r²SCAN+rVV10": 0.04, "optB88-vdW": -0.11, "RPBE": 0.01, "range": "0.15 eV, of values near zero (0.15 eV without RPBE)", "signs": "differ"}, "rates": {"about": "By transition-state theory, at kT/h over the highest in free energy of the top and the two sides, with no tunnelling, diffusion or count of equivalent paths. Where two fragments meet, a constant is per site, and is to be multiplied by both coverages. The adsorbate's atoms vibrate harmonically on a rigid slab, with imaginary modes and those under 50 cm⁻¹ raised to that, which understates the entropy of what is loosely bound.", "°C": [200, 300, 400], "forward": {"rev-vdW-DF2_zero_point_change_to_the_top_eV": -0.06, "rev-vdW-DF2_prefactor_over_the_top_at_300_°C_per_s": "1.3e+13", "log10_rate_constant_per_s": {"rev-vdW-DF2": [8.9, 9.7, 10.3], "r²SCAN+rVV10": [7.5, 8.6, 9.3], "optB88-vdW": [9.2, 9.9, 10.5], "RPBE": [8.5, 9.4, 10.0], "range": [1.7, 1.3, 1.2], "range_without_RPBE": [1.7, 1.3, 1.2]}}, "backward": {"rev-vdW-DF2_zero_point_change_to_the_top_eV": -0.04, "rev-vdW-DF2_prefactor_over_the_top_at_300_°C_per_s": "1.4e+13", "log10_rate_constant_per_s": {"rev-vdW-DF2": [8.2, 9.1, 9.7], "r²SCAN+rVV10": [7.7, 8.7, 9.4], "optB88-vdW": [7.9, 8.8, 9.5], "RPBE": [8.5, 9.3, 10.0], "range": [0.8, 0.6, 0.6], "range_without_RPBE": [0.5, 0.4, 0.3]}}, "from_the_gas": {"about": "Of an ideal gas that is trapped at every collision, and then either leaves or takes this step, on 15 sites a nm².", "collisions_per_site_and_s_at_10_Pa": [9600.0, 8800.0, 8100.0], "log10_chance_per_collision": {"rev-vdW-DF2": [0.0, 0.0, 0.0], "r²SCAN+rVV10": [0.0, 0.0, 0.0], "optB88-vdW": [0.0, 0.0, 0.0], "RPBE": [0.0, 0.0, 0.0], "range": [0.0, 0.0, 0.0], "range_without_RPBE": [0.0, 0.0, 0.0]}}}, "in_rev-vdW-DF2": {"apart": {"AlH2(CH2CHCH2)*": "Al to 4 Al; C to 1 Al (×2); H to 1 Al (×2)", "AlH(CH2CHCH2)*": "Al to 3 Al; C to 1 Al (×2); H to 1 Al", "H*": "H to 1 Al"}, "along_the_path": {"before": {"eV_against_the_top_on_the_structures_mesh": -0.38, "parting_Al1–H11_Å": 1.93, "bonded": "Al to 4 Al; C to 1 Al (×2); H to 1 Al (×2)"}, "top": {"eV_against_the_top_on_the_structures_mesh": 0.0, "parting_Al1–H11_Å": 3.3, "bonded": "Al to 4 Al; C to 1 Al (×2); H to 1 Al (×2)"}, "after": {"eV_against_the_top_on_the_structures_mesh": -0.03, "parting_Al1–H11_Å": 3.59, "bonded": "Al to 4 Al; C to 1 Al (×2); H to 1 Al; H to 2 Al"}}, "at_the_top": {"bonds_to_the_slab_Å": {"Al1–Al(s)": [2.57, 2.74, 3.05, 3.07], "C2–Al(s)": [2.05], "C5–Al(s)": [2.06], "H10–Al(s)": [1.69], "H11–Al(s)": [1.7]}, "own_bonds_Å": {"C2–C5": 1.54, "Al1–C7": 2.0, "C5–C7": 1.55, "Al1–H10": 1.78}, "bader_charge_e": -2.59, "bader_charges_e": {"Al1": 0.95, "C2": -0.63, "C5": -0.58, "C7": -0.65}, "work_function_eV": {"clean": 4.22, "with_it": 4.19}, "largest_move_of_a_slab_atom_Å": 0.21, "wavenumbers_cm-1": "370i 109 131 144 178 191 219 316 397 510 527 564 591 593 626 813 910 971 1019 1022 1083 1120 1144 1220 1366 1368 1410 1468 2811 2879 2921 2926 2985", "structure_Å": "Al1 0.00 0.00 1.91; C2 1.98 -3.25 2.05; H3 2.15 -3.98 2.87; H4 2.64 -2.39 2.27; C5 0.52 -2.77 2.00; H6 -0.13 -3.66 2.16; C7 0.09 -1.67 3.00; H8 -0.91 -1.89 3.42; H9 0.79 -1.58 3.85; H10 1.75 0.11 1.61; H11 -2.80 -1.65 1.37; Al(s) -2.29 -0.77 0.02; Al(s) 0.18 -2.38 0.01; Al(s) -0.68 1.75 0.16; Al(s) 1.89 0.03 -0.07; Al(s) 2.57 -3.90 0.20"}}, "notes": ["No barrier was sought between the gas and its adsorbed state."], "run_times": ["a search for a fragment's poses with the learned potential PET-MAD (95 atoms): 580 s on 16 vCPUs (Intel Xeon).", "a search for a step's saddles with the learned potential PET-MAD (95 atoms): 943 s on 16 vCPUs (Intel Xeon).", "rev-vdW-DF2 search for a saddle and its ends in our DFT code, with the learned potential PET-MAD choosing the steps, 2 runs (95 atoms): 320 to 538 s each on 16 vCPUs (AMD EPYC, Intel Xeon).", "rev-vdW-DF2 relaxation of a slab in our DFT code (84 atoms): 53 s on 16 vCPUs (Intel Xeon).", "rev-vdW-DF2 single point on a slab in our DFT code, with a search for lower electronic states, 3 runs (84 to 95 atoms): 25 to 516 s each on 16 vCPUs (AMD EPYC, Intel Xeon).", "r²SCAN+rVV10 single point on a slab in our DFT code, with a search for lower electronic states, 2 runs (84 to 95 atoms): 121 to 214 s each on 16 vCPUs (AMD EPYC, Intel Xeon).", "optB88-vdW single point on a slab in our DFT code, with a search for lower electronic states, 2 runs (84 to 95 atoms): 37 to 143 s each on 16 vCPUs (AMD EPYC, Intel Xeon).", "RPBE single point on a slab in our DFT code, with a search for lower electronic states, 2 runs (84 to 95 atoms): 30 to 58 s each on 16 vCPUs (AMD EPYC, Intel Xeon).", "searches for saddles and their ends with a learned potential, and not DFT (95 atoms): 11 s on one shared H100.", "rev-vdW-DF2 force constants of an adsorbate by finite differences in our DFT code, 2 runs (95 atoms): 284 to 481 s each on 16 vCPUs (AMD EPYC)."]}